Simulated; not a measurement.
{"step": "N2H4* + Br* → NH2NH* + HBr*", "covered_by": "Br*, 7 in the cell, or 6.3 a nm²", "face": "Mo(321)", "about": "Part of a network of reactions for the thermal atomic layer deposition of Mo on itself. The slab was cut from the crystal at rev-vdW-DF2's lattice (a = 3.149 Å), and is 8.2 Å thick, with its lowest 45% of atoms held. It has narrow (110) terraces, between close-packed steps. In rev-vdW-DF2's tests of this slab with Cl, CO and an adatom, a finer k-mesh than the energies' moved an energy of adsorption by up to 0.02 eV (0.9%), a wider cell (where the site was the same) by 0.010 eV (0.5%), and more held layers by 0.007 eV (0.4%), where the percentages are of those energies' mean size.", "method": "Plane-wave PAW DFT in our DFT code. rev-vdW-DF2 made the structures and vibrations, from starts that learned potentials proposed, and r²SCAN+rVV10, optB88-vdW and RPBE are single points on those structures. optB88-vdW is close kin to rev-vdW-DF2, so their agreement shows little. RPBE has no dispersion, so it binds large fragments too weakly, to the slab and to each other. A star marks what is adsorbed. Energies are electronic, with no zero-point energy unless they say so. PET-MAD ran with D3 dispersion. The slab is Mo66, with its lowest 30 atoms held, in a cell of 1.11 nm² by 25 Å, with a dipole correction. Its k-mesh is 2×2 shifted for structures and 3×3 for energies, which are extrapolated from a Gaussian smearing of 0.2 eV. Each energy had a search for lower electronic states. rev-vdW-DF2's also tested for a magnet, and the other methods have spin only where it found one. In a bond or a structure the slab's atoms are marked (s) and the layer's (l), and z is from the slab's highest atom under the layer alone. Atoms count as bonded within 1.22 times the sum of their covalent radii plus 0.1 Å, and hollows of different stacking aren't told apart. Wavenumbers are with the slab held still, so by the reduced mass the stretch of a bond to one of its atoms is too low, by up to about half where that atom is much the lighter. The layer is held still too, so the stretch of a heavy atom's bond to one of its light atoms can be several times too low. The layer's copies are spectators, and whatever the equation names is added to them. Every structure has that same count, which stay whole on the slab but are arranged anew, and its energy is taken against the layer alone, as its own search arranged it, which needn't be the lowest way. What is added can squeeze the spectators into the rest of a small cell, which can cost more than on a wide face at this coverage. Only a metal atom that is added, bare or in a complex, may bond to spectators, and not if one of its ligands is their like. Any other bond to one counts as another species, and so as another step. Whether such a layer would form, or last at a process's temperature, isn't tested here. Each reactant and product is at its lowest found, in a cell of its own with the whole layer.", "the_layer_alone_in_rev-vdW-DF2": {"copies_by_their_bonds": {"Br to 3 Mo": 4, "Br to 2 Mo": 3}}, "search": "The learned potential PET-MAD began 18 scans and 40 guesses with the bonds half made, tried tops in 112 further arrangements of the spectators, and refined the lowest. DFT tried 3 of its lowest paths, and a lower one may exist. Moves between sites, of the spectators too, are taken to be faster than the step.", "known_errors": ["Against 15 barriers of small molecules on Ru, Rh, Ir and NiAl, derived from measurements (three are those of functionals that match molecular beams, one of them RPBE), the mean absolute error was 0.41 eV (46% of the mean size) in rev-vdW-DF2, 0.50 (55%) in r²SCAN+rVV10, 0.35 (39%) in optB88-vdW and 0.16 (18%) in RPBE. On average rev-vdW-DF2 put the 7 from the gas 0.56 eV (77%) too low, the 5 splittings on the surface 0.29 eV (31%) too low and the 3 recombinations 0.28 eV (22%) too high. In rev-vdW-DF2, 29 differences between them of over 0.2 eV (0.87 on average) were 58% off, and 86% had the right sign. So rev-vdW-DF2 missed our pass mark (0.2 eV and 25%, with differences under 50% off and 85% right in sign). RPBE met it. Trends between faces are barely tested. No measured case had a halogen, a precursor or a large ligand, or was on Mo or a silicide.", "That check is of clean faces. Among spectators only two values were checked, water's binding among O on Ru and CO's barrier to burning among O on Rh (with 0.44 of a layer, against the measured 0.5), and the mean absolute error was 0.18 eV (20% of the mean size) in rev-vdW-DF2, 0.33 (37%) in r²SCAN+rVV10, 0.18 (21%) in optB88-vdW and 0.27 (30%) in RPBE. These are too few for a pass.", "A lower arrangement may exist. A fragment that is no step's reactant has seldom had such a start.", "Of 161 random states and tops on covered faces, a search twice as long from another seed found one lower by over 0.1 eV for 29 (18%), by 1.12 eV at most, and only a higher one for 25. It found one for 1 of the 2 that had none.", "In 14 random cases with no spin in the narrower cells, VASP's r²SCAN+rVV10 gave the saddles' heights over their two ends within 0.008 eV of this program's on average (1.0% of their mean size), and 0.04 eV at worst."], "outcome": "The top is a saddle that was converged on DFT's forces, with a negative curvature along its mode. DFT relaxations from its two sides gave the structures before and after it. Those could stop at 0.05 eV/Å, so either may be a shelf and no true minimum.", "top_above_the_reactants_eV": {"covered": {"rev-vdW-DF2": 1.8, "r²SCAN+rVV10": 1.91, "optB88-vdW": 1.85, "RPBE": 1.94, "range": "0.14 eV, 7% of their mean size (0.11 eV without RPBE)"}, "clean": {"rev-vdW-DF2": 2.01, "r²SCAN+rVV10": 2.21, "optB88-vdW": 2.0, "RPBE": 2.16}}, "top_above_the_products_eV": {"covered": {"rev-vdW-DF2": 0.6, "r²SCAN+rVV10": 0.56, "optB88-vdW": 0.66, "RPBE": 1.06, "range": "0.50 eV, 69% of their mean size (0.10 eV without RPBE)"}, "clean": {"rev-vdW-DF2": 0.42, "r²SCAN+rVV10": 0.46, "optB88-vdW": 0.38, "RPBE": 0.42}}, "reaction_energy_eV": {"covered": {"rev-vdW-DF2": 1.2, "r²SCAN+rVV10": 1.35, "optB88-vdW": 1.19, "RPBE": 0.87, "range": "0.48 eV, 42% of their mean size (0.16 eV without RPBE)", "signs": "agree"}, "clean": {"rev-vdW-DF2": 1.59, "r²SCAN+rVV10": 1.74, "optB88-vdW": 1.62, "RPBE": 1.74}}, "rise_of_the_top_from_the_clean_face_eV": {"rev-vdW-DF2": 1.09, "r²SCAN+rVV10": 1.08, "optB88-vdW": 1.15, "RPBE": 1.67, "range": "0.59 eV, 47% of their mean size (0.07 eV without RPBE)", "signs": "agree"}, "rates": {"about": "By transition-state theory, at kT/h over the highest in free energy of the top and the two sides, with no tunnelling, diffusion or count of equivalent paths. Where two fragments meet, a constant is per site, and is to be multiplied by both coverages. The adsorbate's atoms vibrate harmonically on a rigid slab, with imaginary modes and those under 50 cm⁻¹ raised to that, which understates the entropy of what is loosely bound. They leave out the layer's own vibrations and the entropy of its arrangements.", "°C": [200, 300, 400], "forward": {"rev-vdW-DF2_zero_point_change_to_the_top_eV": -0.21, "rev-vdW-DF2_prefactor_over_the_top_at_300_°C_per_s": "9.6e+12", "log10_rate_constant_per_s": {"rev-vdW-DF2": [-4.1, -1.0, 1.1], "r²SCAN+rVV10": [-5.2, -2.0, 0.3], "optB88-vdW": [-4.6, -1.5, 0.7], "RPBE": [-5.5, -2.2, 0.1], "range": [1.4, 1.2, 1.0], "range_without_RPBE": [1.1, 1.0, 0.8]}}, "backward": {"rev-vdW-DF2_zero_point_change_to_the_top_eV": -0.05, "rev-vdW-DF2_prefactor_over_the_top_at_300_°C_per_s": "3.3e+11", "log10_rate_constant_per_s": {"rev-vdW-DF2": [5.6, 6.6, 7.3], "r²SCAN+rVV10": [6.1, 7.0, 7.6], "optB88-vdW": [5.0, 6.1, 6.9], "RPBE": [0.7, 2.6, 3.9], "range": [5.4, 4.4, 3.7], "range_without_RPBE": [1.1, 0.9, 0.7]}}}, "in_rev-vdW-DF2": {"apart": {"N2H4*": "N to 1 Mo (×2)", "Br*": "Br to 3 Mo", "HBr*": "it lies clear of the slab", "NH2NH*": "N to 2 Mo; N to 1 Mo"}, "along_the_path": {"before": {"eV_against_the_top_on_the_structures_mesh": -1.6, "parting_N4–H5_Å": 1.03, "forming_H5–Br7_Å": 2.96, "bonded": "N to 1 Mo (×2); Br to 2 Mo"}, "top": {"eV_against_the_top_on_the_structures_mesh": 0.0, "parting_N4–H5_Å": 1.65, "forming_H5–Br7_Å": 1.56, "bonded": "N to 1 Mo; N to 2 Mo; Br to 1 Mo"}, "after": {"eV_against_the_top_on_the_structures_mesh": -0.4, "parting_N4–H5_Å": 3.24, "forming_H5–Br7_Å": 1.49, "bonded": "N to 1 Mo; N to 2 Mo; Br to 1 Mo"}}, "at_the_top": {"bonds_to_the_slab_Å": {"N1–Mo(s)": [2.26], "N4–Mo(s)": [2.13, 2.47], "Br7–Mo(s)": [2.81]}, "own_bonds_Å": {"N1–H2": 1.03, "N1–H3": 1.03, "N1–N4": 1.45, "N4–H6": 1.03, "H5–Br7": 1.56}, "bader_charge_e": -0.48, "bader_charges_e": {"N1": -0.75, "H2": 0.39, "H3": 0.38, "N4": -0.85, "H5": 0.26, "H6": 0.39, "Br7": -0.29}, "work_function_eV": {"the_layer_alone": 4.72, "with_it": 4.59}, "wavenumbers_cm-1": "348i 70 85 105 186 251 386 413 461 577 665 871 898 1081 1198 1265 1308 1531 3158 3230 3309", "to_the_nearest_spectators_Å": ["H6–Br(l) 2.25", "Br7–Br(l) 3.41", "Br7–Br(l) 3.57"], "structure_Å": "N1 0.00 0.00 1.13; H2 0.34 0.59 1.91; H3 -0.16 -0.96 1.47; N4 -1.25 0.55 0.62; H5 -1.93 1.83 1.42; H6 -2.03 0.09 1.11; Br7 -2.95 2.93 1.85; Mo(s) 1.09 0.07 -0.85; Mo(s) -1.91 -0.50 -1.50; Mo(s) -0.92 1.99 -0.91; Mo(s) -2.93 3.80 -0.82; Br(l) -2.73 -1.74 2.23; Br(l) -6.23 2.03 2.01; Br(l) -3.27 6.47 2.21"}}, "notes": ["HBr* is bound differently on the clean face (Br to 2 Mo), so the two faces' values are of unlike states."], "run_times": ["a search for a fragment's layers with the learned potential PET-MAD (80 atoms): 1,200 s on 16 vCPUs (AMD EPYC).", "anneals by molecular dynamics, and relaxations with a learned potential, and not DFT (73 atoms): 96 s on one shared H100.", "relaxations with a learned potential, and not DFT (73 atoms): 1 s on one shared H100.", "rev-vdW-DF2 relaxation of a slab in our DFT code, 5 runs (73 atoms): 66 to 261 s each on 16 vCPUs (AMD EPYC).", "rev-vdW-DF2 single point on a slab in our DFT code, with a search for lower electronic states, 3 runs (73 to 80 atoms): 28 to 418 s each on 16 vCPUs (AMD EPYC).", "a search for a fragment's poses with the learned potential PET-MAD (72 atoms): 180 s on 16 vCPUs (AMD EPYC).", "a search for a step's saddles with the learned potential PET-MAD, 2 runs (73 to 80 atoms): 1,186 to 1,207 s each on 16 vCPUs (AMD EPYC, Intel Xeon).", "a search for a fragment's poses among spectators with the learned potential PET-MAD (79 atoms): 280 s on 16 vCPUs (Intel Xeon).", "rev-vdW-DF2 search for a saddle and its ends in our DFT code, with the learned potential PET-MAD choosing the steps (80 atoms): 881 s on 16 vCPUs (AMD EPYC).", "r²SCAN+rVV10 single point on a slab in our DFT code, with a search for lower electronic states, 2 runs (73 to 80 atoms): 178 to 534 s each on 16 vCPUs (AMD EPYC, Intel Xeon).", "optB88-vdW single point on a slab in our DFT code, with a search for lower electronic states, 2 runs (73 to 80 atoms): 58 to 74 s each on 16 vCPUs (AMD EPYC).", "RPBE single point on a slab in our DFT code, with a search for lower electronic states, 2 runs (73 to 80 atoms): 48 to 171 s each on 16 vCPUs (AMD EPYC, Intel Xeon).", "rev-vdW-DF2 force constants of an adsorbate by finite differences in our DFT code, 2 runs (80 atoms): 672 to 897 s each on 16 vCPUs (AMD EPYC, Intel Xeon)."]}